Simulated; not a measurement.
{"formula": "MnNi2Pt", "space_group": "P4/mmm", "property": "magnetic moments under pressure", "method": {"name": "r²SCAN, from cells of slightly less and more volume with the shape and atoms relaxed, at 0 K", "program": "dft", "known_error": "In our tests of r²SCAN on three strongly magnetic metals, the net moment's fall with pressure was within 12% of the measured one in two of them, but three times too small in YFe₂, and in 29 crystals whose d ln m/d ln V was 1 or more, another meta-GGA found no magnetic order in half, and typically differed by a factor of two in the rest."}, "notes": ["The values leave out spin–orbit coupling.", "The remaining notes are on the crystal's structure and ground state.", "r²SCAN can give a metal moments that are too large, or that the real one lacks, and can choose the wrong order."], "values": {"log_moment_slope_with_log_volume": 0.54, "hydrostatic_bulk_modulus_GPa": 195}, "structure": {"cell": {"a": 3.692, "c": 3.682}, "sites": [["Mn", "1a", 0, 0, 0], ["Ni", "2e", 0, 0.5, 0.5], ["Pt", "1c", 0.5, 0.5, 0]], "relaxed_in": "r²SCAN", "starting_structure": "a calculated one from the Open Quantum Materials Database"}, "ground_state": {"method": "r²SCAN", "program": "dft", "energy_above_hull_meV_per_atom": 22, "magnetic_order": "ferromagnetic"}, "notes_on_the_results": {"notes": ["With 2% less and more volume (steps of 0.02 in ln V), and the shape and atoms relaxed, in the same magnetic order, the pressure changes by +4.10 and −3.69 GPa, which is a bulk modulus of 195 GPa. Each 1% of volume changes a by 0.33% and c by 0.34%.", "The integral of the spin density's size, which is 1.54 μB per atom, changes by −1.06% when squeezed and by +1.09% when stretched, so d ln m/d ln V is 0.54. The net moment changes by −0.050 and +0.053 μB per formula unit."]}, "run_times": {"this_property": ["r²SCAN relaxation in a fixed cell, 7 runs (4 atoms, 4,056 k-points, spin-polarised, 1 step): 10 to 17 s each on 16 vCPUs (AMD EPYC), summing to 93 s."]}}